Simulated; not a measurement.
{"formula": "RbTbS2", "space_group": "R-3m", "property": "large polarons", "method": {"name": "r²SCAN+rVV10, by Fröhlich's model and Feynman's solution of it, from the band masses, the Born charges and the vibrations at Γ, with the response to a field in r²SCAN", "program": "our DFT code", "known_error": "In our tests on six simple semiconductors and halides, the electrons' coupling lay within 20% of the value that follows from measurements in five (listed by Devreese, arXiv:cond-mat/0004497) and was half of it in CuCl (whose measured phonon we took from memory), and holes, edges of d or f bands and compounds of Pb, Bi or Po weren't tested; none of those tests used our PAW files with 4f in the core."}, "notes": ["With 4f held in the core, the band edges are those of the other electrons, and the real crystal may have a 4f level between them.", "Masses are in electron masses, at the polar phonons' energy from each band edge, and α is the Fröhlich coupling. The model leaves out short-range forces, which can trap a carrier whatever its α.", "Here k is in the reciprocal vectors of the cell that is given.", "The remaining notes are on the crystal's structure and ground state.", "Tb is calculated as trivalent, with its 4f electrons held in the core, so their moment and levels are left out. Its PAW file is pslibrary's, regenerated with an added f projector that was set by agreement with VASP.", "The gap in r²SCAN+rVV10 is usually too narrow, but the 4f levels that are left out, above all Pr's and Tb's, can really lie inside a wide gap, and make the real one narrower still."], "structure": {"cell": {"a": 4.058, "c": 22.838}, "sites": [["Rb", "3a", 0, 0, 0], ["Tb", "3b", 0, 0, 0.5], ["S", "6c", 0, 0, 0.2315]], "relaxed_in": "r²SCAN+rVV10", "starting_structure": "a measured one from the Crystallography Open Database"}, "values": {"electron_frohlich_coupling": 1.97, "electron_polaron_binding_meV": 70, "electron_polaron_mass_m_e": 0.8, "hole_frohlich_coupling": 2.37, "hole_polaron_binding_meV": 84, "hole_polaron_mass_m_e": 1.4, "mean_longitudinal_polar_phonon_meV": 35}, "ground_state": {"method": "r²SCAN+rVV10", "program": "our DFT code", "energy_above_hull_meV_per_atom": 0, "magnetic_order_without_4f_moments": "none"}, "notes_on_the_results": {"notes": ["ε∞ is 4.52 and ε₀ is 11.2, and 1/ε∞ − 1/ε₀, as a mean over directions, is 0.130. The longitudinal polar modes that screen most lie between 28 and 36 meV.", "Electrons, at the zone-boundary point k = (0, 0.5, 1): the conductivity mass is 0.52, and α uses ⟨√m⟩² = 0.58. Summed over the polar modes, α is 1.97, and with a mean phonon of 34 meV the length √(ħ/2mω) is 13.8 Å. The polaron is bound by 69.8 meV, and its mass is 0.80. With the band's anisotropy, the coupling is taken to add to the polaron's mass as α = 2.23 would in a round band. By direction and band, the masses run from about 0.32 to 1.6 or more, so one mass stands for them only roughly.", "Holes, at Γ: the conductivity mass is 0.77, and α uses ⟨√m⟩² = 0.83, over 2 bands. Summed over the polar modes, α is 2.37, and with a mean phonon of 34 meV the length √(ħ/2mω) is 11.6 Å. The polaron is bound by 83.6 meV, and its mass is 1.4. With the band's anisotropy, the coupling is taken to add to the polaron's mass as α = 2.75 would in a round band. The bands' mixing, which is left out, would make the polaron heavier. By direction and band, the masses run from about 0.27 to 2.8 or more, so one mass stands for them only roughly."]}, "run_times": {"this_property": ["Our DFT code, r²SCAN+rVV10 finite-difference Γ-point phonons with their ground state (4 atoms, 100 k-points): 3.7 min on 4 vCPUs (AMD EPYC).", "Our DFT code, r²SCAN DFPT permittivity and Born charges with their ground state (4 atoms, 100 k-points, 240-point k-mesh for the field's response in a reduced basis, 1,400-point k-mesh for the sum of the electric susceptibility): 2.3 min on 4 vCPUs (AMD EPYC).", "Our DFT code, r²SCAN+rVV10 single point with band energies, 2 runs (4 atoms, 100 k-points): 6 s (bands at 56 k-points) and 7 s (bands at 98 k-points) on 4 vCPUs (AMD EPYC).", "Together these used 25 vCPU-minutes."]}}